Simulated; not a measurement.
{"formula": "Y2Co17H3", "space_group": "R-3m", "property": "magnetic moments under pressure", "method": {"name": "r²SCAN, from cells of slightly less and more volume with the shape and atoms relaxed, at 0 K", "program": "dft", "known_error": "In our tests of r²SCAN on three strongly magnetic metals, the net moment's fall with pressure was within 12% of the measured one in two of them, but three times too small in YFe₂, and in 29 crystals whose d ln m/d ln V was 1 or more, another meta-GGA found no magnetic order in half, and typically differed by a factor of two in the rest."}, "notes": ["The remaining notes are on the crystal's structure and ground state.", "r²SCAN can give a metal moments that are too large, or that the real one lacks, and can choose the wrong order.", "r²SCAN puts the magnetic metals Cr, Fe and Co too low in energy beside many of their compounds, so this crystal's energy above the hull may be too high."], "caution": "Some of these results are doubtful; see the notes after them.", "structure": {"cell": {"a": 8.334, "c": 12.073}, "sites": [["Y", "6c", 0, 0, 0.3461], ["Co", "6c", 0, 0, 0.0955], ["Co", "9d", 0.5, 0, 0.5], ["Co", "18f", 0.2818, 0, 0], ["Co", "18h", 0.1639, 0.8361, 0.1824], ["H", "9e", 0.5, 0, 0]], "relaxed_in": "r²SCAN", "starting_structure": "a calculated one from the Materials Project"}, "values": {"log_moment_slope_with_log_volume": 0.71, "hydrostatic_bulk_modulus_GPa": 179}, "ground_state": {"method": "r²SCAN", "program": "dft", "energy_above_hull_meV_per_atom": 90, "magnetic_order": "ferromagnetic"}, "notes_on_the_results": {"notes": ["With 2% less and more volume (steps of 0.02 in ln V), and the shape and atoms relaxed, in the same magnetic order, the pressure changes by +3.72 and −3.42 GPa, which is a bulk modulus of 179 GPa. Each 1% of volume changes a by 0.33% and c by 0.33%.", "The integral of the spin density's size, which is 1.58 μB per atom, changes by −1.44% when squeezed and by +1.41% when stretched, so d ln m/d ln V is 0.71. The net moment changes by −0.349 and +0.318 μB per formula unit.", "Its elastic constants didn't settle whether the structure is mechanically stable, and these results are for it with its symmetry kept."]}, "run_times": {"this_property": ["r²SCAN relaxation in a fixed cell, 5 runs (22 atoms, 400 k-points, spin-polarised): from 45 s (2 steps) to 83 s (3 steps) on 16 vCPUs (AMD EPYC), summing to 5.2 min."]}}